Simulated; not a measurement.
{"formula": "K2NpSbTe4", "space_group": "P2/m", "property": "band gap", "method": {"name": "HSE06, without phonons or spin–orbit coupling", "program": "dft", "known_error": "We have no test on such magnets, and in our tests on four magnetic dioxides of actinides HSE06 missed the measured gap by 0.3 eV on average."}, "notes": ["Whether the gap is direct is judged in the zone of the magnetic cell, which is twice as large as the crystal's primitive cell and folds its bands.", "Spin–orbit coupling, which is left out, splits the 5f bands of neptunium, and may change this gap markedly.", "HSE06 with spin–orbit coupling isn't set up here for magnets.", "The remaining notes are on the crystal's structure and ground state.", "A partly filled 5f shell has several states in r²SCAN, and a calculation can end in one that is up to 0.1 eV per atom above the lowest, with another gap and another ranking of the magnetic orders.", "The ground state's moments on neptunium are the spins alone, without the orbital moments that spin–orbit coupling brings. The real moments on neptunium, and their order, may be quite different, or they may vanish.", "The ground state's two gaps alone don't show whether spin–orbit coupling has inverted the bands.", "r²SCAN+rVV10 can choose the wrong magnetic order, or give one to a crystal that really has none."], "caution": "The crystal's structure or ground state is in some doubt; see the notes after the results.", "structure": {"cell": {"a": 7.863, "b": 4.516, "c": 8.521, "beta": 107.72}, "sites": [["K", "1a", 0, 0, 0], ["K", "1e", 0.5, 0.5, 0], ["Np", "1f", 0, 0.5, 0.5], ["Sb", "1g", 0.5, 0, 0.5], ["Te", "2m", 0.2439, 0, 0.7153], ["Te", "2n", 0.2681, 0.5, 0.2889]], "relaxed_in": "r²SCAN+rVV10", "starting_structure": "a calculated one from the Alexandria database"}, "values": {"band_gap_eV": 1.5, "gap_type": "direct", "least_direct_gap_eV": 1.5, "band_gap_with_spin_orbit_eV": null}, "ground_state": {"method": "r²SCAN+rVV10", "program": "dft", "energy_above_hull_meV_per_atom": 10, "band_gap_eV": 0.87, "band_gap_with_spin_orbit_eV": 0.62, "magnetic_order": "antiferromagnetic", "kind_of_order_is_decided_in_this_method": false}, "notes_on_the_results": {"notes": ["The remaining notes are on the crystal's structure and ground state.", "Its orders lie further apart than couplings of spins could put them, mostly by their fillings of the 5f orbitals, so the order is in doubt."]}, "run_times": {"this_property": ["HSE06 single point with band energies, 2 runs (16 atoms, 18 k-points, bands at 9 k-points, spin-polarised): 12 to 27 min each on 32 vCPUs (AMD EPYC).", "PBEsol+U single point, 3 runs (16 atoms, 6 k-points, spin-polarised): 21 s to 7.8 min each on 4 vCPUs, summing to 9.2 min.", "PBEsol+U search for the lowest filling of the orbitals (16 atoms, 6 k-points, spin-polarised, light settings): 3.5 min on 4 vCPUs (AMD EPYC).", "Together these used 22 vCPU-hours."]}}